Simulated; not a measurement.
{"formula": "CaLaCuS3", "space_group": "Pnma", "property": "electric field gradients and quadrupole couplings", "method": {"name": "r²SCAN", "program": "dft", "known_error": "In our tests on 74 crystals, 83 quadrupole couplings of various elements lay typically 10% from the measured ones, and within 25% four times in five, though small ones can be far off."}, "notes": ["The gradients are for atoms at rest. Vzz is the tensor's principal value of largest size. A coupling is the size of eQVzz/h, for the isotope's tabulated quadrupole moment Q (Stone, IAEA, INDC(NDS)-0833, 2021). A site's number counts its element's sites in the structure's order.", "The remaining notes are on the crystal's structure and ground state.", "r²SCAN puts Cu's and Ag's filled d levels too high, so such a compound's gap is typically 0.6 to 1.1 eV too narrow, and can close."], "values": {"sites": {"Ca": {"Vzz_1e21_V_per_m2": 1.43, "asymmetry": 0.45, "isotope": "43Ca", "quadrupole_coupling_size_MHz": 1.41, "highest_NQR_line_MHz": 0.297}, "La": {"Vzz_1e21_V_per_m2": -6.2, "asymmetry": 0.11, "isotope": "139La", "quadrupole_coupling_size_MHz": 30.9, "highest_NQR_line_MHz": 6.61}, "Cu": {"Vzz_1e21_V_per_m2": -2.09, "asymmetry": 0.24, "Vzz_axis": "at 43° to its shortest bond (to S)", "isotope": "63Cu", "quadrupole_coupling_size_MHz": 11.1, "highest_NQR_line_MHz": 5.61}, "S1": {"Vzz_1e21_V_per_m2": -4.61, "asymmetry": 0.76, "isotope": "33S", "quadrupole_coupling_size_MHz": 7.74, "highest_NQR_line_MHz": 4.23}, "S2": {"Vzz_1e21_V_per_m2": 3.53, "asymmetry": 0.64, "isotope": "33S", "quadrupole_coupling_size_MHz": 5.93, "highest_NQR_line_MHz": 3.16}, "S3": {"Vzz_1e21_V_per_m2": 2.74, "asymmetry": 0.12, "isotope": "33S", "quadrupole_coupling_size_MHz": 4.6, "highest_NQR_line_MHz": 2.31}}}, "structure": {"cell": {"a": 8.011, "b": 3.996, "c": 15.922}, "sites": [["Ca", "4c", 0.0856, 0.25, 0.2227], ["La", "4c", 0.2484, 0.25, 0.9593], ["Cu", "4c", 0.1228, 0.25, 0.6343], ["S", "4c", 0.0103, 0.25, 0.4013], ["S", "4c", 0.1795, 0.25, 0.7774], ["S", "4c", 0.3812, 0.25, 0.571]], "relaxed_in": "r²SCAN", "starting_structure": "a calculated one from the Open Quantum Materials Database"}, "ground_state": {"method": "r²SCAN", "program": "dft", "energy_above_hull_meV_per_atom": 26, "magnetic_order": "none"}, "notes_on_the_results": {"notes": ["By Löwdin's projections, Cu's d orbitals hold 9.77 electrons, and dxy + dx²−y² − (dxz + dyz)/2 − dz² is −0.03, with z along the axis of Vzz. These counts move charge from anions to cations, so they compare only between sites with like neighbours, and to about 0.03 electron. A positive imbalance makes Vzz more positive, but uneven p orbitals, which aren't counted, often outweigh it."]}, "run_times": {"this_property": ["r²SCAN single point with electric field gradients (24 atoms, 80 k-points): 14 s on 16 vCPUs (AMD EPYC).", "r²SCAN single point (24 atoms, 80 k-points): 18 s on 16 vCPUs (AMD EPYC).", "Together these used 8.5 vCPU-minutes."]}}